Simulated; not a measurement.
{"formula": "Y2GaAlGe", "space_group": "Pmmn", "property": "relaxed structure and formation energy", "method": {"name": "r²SCAN", "program": "dft", "known_error": "On alloys and other crystals with few anions or none in our tests, it missed measured formation enthalpies by 0.05 eV per atom and volumes by 1.5% on average. Its competing phases and elements may have used any of our builds. Put on one zero, their energies agreed within 0.13 meV per atom in nine of ten, but about one magnetic run in fifty ended in another state."}, "notes": ["A learned potential took the relaxation's first steps, and DFT finished it. No distortion of lower symmetry was looked for, except any that an order of spins or orbitals brings, so the crystal may be unstable against one.", "The hull is built from a list of measured and predicted phases of these elements, in the same method. Most of those were relaxed by a learned potential and then loosely by DFT, which in a few left the potential's cell as it was.", "In our tests the cohesive energies of 22 transition metals missed by 0.4 eV per atom on average, and a compound carries its elements' errors in proportion.", "The states at the Fermi level are averaged over about 0.1 eV.", "Our list of phases has no other structure of this formula, so none was compared."], "values": {"formation_energy_eV_per_atom": -0.702, "energy_above_hull_meV_per_atom": 95, "cohesive_energy_eV_per_atom": 4.41, "band_gap_eV": 0.0, "states_at_fermi_level_per_eV_per_atom": 0.34, "unenhanced_sommerfeld_coefficient_mJ_per_K2_per_mol_of_atoms": 0.81, "density_g_per_cm3": 4.96, "volume_Å3_per_atom": 23.22, "magnetic_order": "none", "dimensions_of_bonding": 3, "is_polar": false, "nearest_neighbours_Å": {"Al–Ge": 2.48, "Ga–Al": 2.52, "Y–Ge": 2.95}, "neighbours": {"Y": "3 Ge (1 at 2.95 and 2 at 3.00 Å), 3 Ga (2 at 3.10 and 1 at 3.32 Å), 3 Al (2 at 3.16 and 1 at 3.23 Å) and 2 Y at 3.58 and 3.66 Å", "Ga": "2 Al at 2.52 Å (116° apart) and 6 Y (4 at 3.10 and 2 at 3.32 Å)", "Al": "1 Ge at 2.48 Å, 2 Ga at 2.52 Å and 6 Y (4 at 3.16 and 2 at 3.23 Å)", "Ge": "1 Al at 2.48 Å and 6 Y (2 at 2.95 and 4 at 3.00 Å)"}, "lowest_mixture_of_other_formulas": [{"formula": "YGe", "space_group": "Cmcm", "share_of_atoms": 0.4, "formation_energy_eV_per_atom": -0.977, "structure_is_from": "the Materials Project"}, {"formula": "YAl2", "space_group": "Fd-3m", "share_of_atoms": 0.3, "formation_energy_eV_per_atom": -0.581, "structure_is_from": "the Materials Project"}, {"formula": "YGa2", "space_group": "P6/mmm", "share_of_atoms": 0.3, "formation_energy_eV_per_atom": -0.773, "structure_is_from": "the Materials Project"}], "energy_above_that_mixture_meV_per_atom": 95}, "structure": {"origin_choice": 2, "cell": {"a": 4.274, "b": 7.231, "c": 7.514}, "sites": [["Y", "4e", 0.25, 0.5027, 0.2251], ["Ga", "2a", 0.25, 0.25, 0.5938], ["Al", "2b", 0.25, 0.75, 0.5834], ["Ge", "2b", 0.25, 0.75, 0.9128]], "relaxed_in": "r²SCAN", "before_relaxation": {"source": "a calculated one from the Alexandria database", "space_group": "Pmmn", "origin_choice": 2, "cell": {"a": 4.296, "b": 7.246, "c": 7.52}, "sites": [["Y", "4e", 0.25, 0.502, 0.2261], ["Ga", "2a", 0.25, 0.25, 0.5977], ["Al", "2b", 0.25, 0.75, 0.5835], ["Ge", "2b", 0.25, 0.75, 0.9151]]}}, "notes_on_the_results": {"notes": ["The formation energy is relative to hcp Y (ferromagnetic in r²SCAN, unlike the real metal; the moments lower that metal by about 40 meV per Y atom), α-Ga, fcc Al and diamond Ge.", "No lower state came from starting with parallel spins."]}, "run_times": {"relaxation_and_ground_state": ["The learned potential PET-MAD, first guess at the structure, which DFT may not use (10 atoms): 14 s on 4 vCPUs (AMD EPYC).", "r²SCAN single point, 5 runs (10 atoms): from 7 s (144 k-points, light settings) to 26 s (144 k-points, spin-polarised, light settings) on 4 vCPUs, summing to 89 s.", "r²SCAN relaxation (10 atoms, 160 k-points, 5 steps): 10 s on 16 vCPUs (AMD EPYC).", "r²SCAN single point with band energies (10 atoms, 192 k-points, bands at 198 k-points): 7 s on 16 vCPUs (AMD EPYC).", "Together these used 11 vCPU-minutes."]}}